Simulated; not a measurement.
{"material": "amorphous Ti₀.₆Y₀.₄O₁.₈ on GaN", "family": "amorphous insulators on GaN and silicon carbide", "design": {"channel": "GaN", "host": "Ti", "guest": "Y", "share": 0.4, "nitrogen": 0}, "what": "one periodic stack of amorphous Ti₀.₆Y₀.₄O₁.₈ and GaN(0001), with two interfaces", "formula": "Ga120Ti24Y16H18N120O81", "method": "Quenched from the melt with the learned potential PET-MAD, and partly relaxed in r²SCAN with the channel's inner planes held. The barriers use this stack's line-up, HSE06 edges for the channel, and dielectric-dependent PBE0 edges for the vibrating glass. The channel is two mirrored halves, whose backs are capped with hydrogen and face each other across a gap.", "check_against_measurements": {"summary": "Barriers for holes were compared with 18 photoemission values from three groups, mostly of simple oxides on GaN. A change of insulator within one group's values was 0.63 eV off, against 1.03 eV for predicting no change, but among the metal oxides alone it was hardly better than predicting no change. Barriers for electrons failed the same check (1.6 eV off, no better than no change), and oxynitrides, the interface's own dipole and the other properties are unchecked.", "properties": {"barrier for holes": {"bar": "missed, with an error in a change of 0.63 eV, where 0.5 was allowed and predicting no change gives 1.03", "least_change_taken_as_resolved": "0.65 eV"}}, "failed": {"barrier for electrons": "an error in a change of 1.63 eV, against a bar of 0.50 and 1.60 for predicting no change"}}, "known_limit": "Against 12 measured cases on GaN and SiC, ten of this method's conduction edges were within about 0.8 eV, as often high as low. MgO's was about 3 eV too low, and that of an oxide of Al and Ti 1.5 eV too high. So a change in the barrier for electrons between insulators was no better than predicting none.", "caveats": ["By our own rule, a cell is partly crystallised if its cations' strongest Bragg peak is over half a perfect crystal's. Glassy ones have 0.15 to 0.4 of it, and some lie between.", "The hybrid's gaps of these glasses can miss those of real films by about 2 eV either way. Silica's is 9.9 eV against a measured 8.9 (Afanas'ev and Stesmans, 2000), and MgO's barriers on GaN are 2.3 eV for holes and 0.1 for electrons, against a measured 1.2 and 2.8 (Supardan and colleagues, 2019)."], "against_photoemission": "This very pair wasn't compared. In the check's TiO₂ on GaN, the insulator's conduction edge over the channel's valence edge is 0.53 eV above one group's measured value, and the barrier for holes is 0.34 eV above one group's measured value. This design may miss by another amount.", "quench_ps": 13.8, "partly_crystallised": false, "strongest_bragg_peak_of_the_cations": 0.266, "barriers_ev": {"electrons": 1.015, "holes": 0.92}, "r2scan_gap_at_one_k_point_ev": 2.323, "largest_force_left_ev_angstrom": 0.086, "structure_from_learned_potential": {"lattice_angstrom": [[9.567, 5.524, 0.0], [-9.567, 5.524, 0.0], [0.0, 0.0, 45.271]], "sites_fractional": [["Ga", 0.9942, 0.5034, 0.6196], ["Ga", 0.1661, 0.8326, 0.6222], ["Ga", 0.9962, 0.9998, 0.6209], ["Ga", 0.1629, 0.3324, 0.6188], ["Ga", 0.3329, 0.6721, 0.6195], ["Ga", 0.3292, 0.1661, 0.6188], ["Ga", 0.4953, 0.4971, 0.6204], ["Ga", 0.6645, 0.834, 0.6208], ["Ga", 0.5019, 0.9985, 0.6163], ["Ga", 0.6608, 0.3286, 0.618], ["Ga", 0.8341, 0.6698, 0.62], ["Ga", 0.8281, 0.165, 0.6205], ["N", 0.1635, 0.6672, 0.6059], ["N", 0.3312, 0.9987, 0.6064], ["N", 0.1608, 0.1646, 0.6052], ["N", 0.331, 0.5018, 0.6063], ["N", 0.5015, 0.8323, 0.604], ["N", 0.4965, 0.333, 0.6052], ["N", 0.6634, 0.6646, 0.6067], ["N", 0.83, 0.0005, 0.606], ["N", 0.6658, 0.1672, 0.6041], ["N", 0.8262, 0.4995, 0.6056], ["N", 0.0022, 0.8346, 0.6065], ["N", 0.9959, 0.3348, 0.6066], ["Ga", 0.1664, 0.6672, 0.5627], ["Ga", 0.3322, 0.9993, 0.5626], ["Ga", 0.1652, 0.1659, 0.5623], ["Ga", 0.3334, 0.5005, 0.5627], ["Ga", 0.5008, 0.8327, 0.5617], ["Ga", 0.4996, 0.3337, 0.5621], ["Ga", 0.6662, 0.6665, 0.563], ["Ga", 0.8328, 0.9999, 0.5629], ["Ga", 0.6674, 0.167, 0.5615], ["Ga", 0.8325, 0.5003, 0.5623], ["Ga", 0.0009, 0.8338, 0.563], ["Ga", 0.9992, 0.3334, 0.5628], ["N", 0.0, 0.5, 0.5483], ["N", 0.1667, 0.8333, 0.5483], ["N", 0.0, 0.0, 0.5483], ["N", 0.1667, 0.3333, 0.5483], ["N", 0.3333, 0.6667, 0.5483], ["N", 0.3333, 0.1667, 0.5483], ["N", 0.5, 0.5, 0.5483], ["N", 0.6667, 0.8333, 0.5483], ["N", 0.5, 0.0, 0.5483], ["N", 0.6667, 0.3333, 0.5483], ["N", 0.8333, 0.6667, 0.5483], ["N", 0.8333, 0.1667, 0.5483], ["Ga", 0.0, 0.5, 0.505], ["Ga", 0.1667, 0.8333, 0.505], ["Ga", 0.0, 0.0, 0.505], ["Ga", 0.1667, 0.3333, 0.505], ["Ga", 0.3333, 0.6667, 0.505], ["Ga", 0.3333, 0.1667, 0.505], ["Ga", 0.5, 0.5, 0.505], ["Ga", 0.6667, 0.8333, 0.505], ["Ga", 0.5, 0.0, 0.505], ["Ga", 0.6667, 0.3333, 0.505], ["Ga", 0.8333, 0.6667, 0.505], ["Ga", 0.8333, 0.1667, 0.505], ["N", 0.1667, 0.6667, 0.4909], ["N", 0.3333, 1.0, 0.4909], ["N", 0.1667, 0.1667, 0.4909], ["N", 0.3333, 0.5, 0.4909], ["N", 0.5, 0.8333, 0.4909], ["N", 0.5, 0.3333, 0.4909], ["N", 0.6667, 0.6667, 0.4909], ["N", 0.8333, 1.0, 0.4909], ["N", 0.6667, 0.1667, 0.4909], ["N", 0.8333, 0.5, 0.4909], ["N", 0.0, 0.8333, 0.4909], ["N", 1.0, 0.3333, 0.4909], ["Ga", 0.1667, 0.6667, 0.4477], ["Ga", 0.3333, 1.0, 0.4477], ["Ga", 0.1667, 0.1667, 0.4477], ["Ga", 0.3333, 0.5, 0.4477], ["Ga", 0.5, 0.8333, 0.4477], ["Ga", 0.5, 0.3333, 0.4477], ["Ga", 0.6667, 0.6667, 0.4477], ["Ga", 0.8333, 1.0, 0.4477], ["Ga", 0.6667, 0.1667, 0.4477], ["Ga", 0.8333, 0.5, 0.4477], ["Ga", 0.0, 0.8333, 0.4477], ["Ga", 1.0, 0.3333, 0.4477], ["N", 0.0, 0.5, 0.4335], ["N", 0.1667, 0.8333, 0.4335], ["N", 0.0, 0.0, 0.4335], ["N", 0.1667, 0.3333, 0.4335], ["N", 0.3333, 0.6667, 0.4335], ["N", 0.3333, 0.1667, 0.4335], ["N", 0.5, 0.5, 0.4335], ["N", 0.6667, 0.8333, 0.4335], ["N", 0.5, 0.0, 0.4335], ["N", 0.6667, 0.3333, 0.4335], ["N", 0.8333, 0.6667, 0.4335], ["N", 0.8333, 0.1667, 0.4335], ["Ga", 0.0, 0.5, 0.3903], ["Ga", 0.1667, 0.8333, 0.3903], ["Ga", 0.0, 0.0, 0.3903], ["Ga", 0.1667, 0.3333, 0.3903], ["Ga", 0.3333, 0.6667, 0.3903], ["Ga", 0.3333, 0.1667, 0.3903], ["Ga", 0.5, 0.5, 0.3903], ["Ga", 0.6667, 0.8333, 0.3903], ["Ga", 0.5, 0.0, 0.3903], ["Ga", 0.6667, 0.3333, 0.3903], ["Ga", 0.8333, 0.6667, 0.3903], ["Ga", 0.8333, 0.1667, 0.3903], ["N", 0.1667, 0.6667, 0.3761], ["N", 0.3333, 1.0, 0.3761], ["N", 0.1667, 0.1667, 0.3761], ["N", 0.3333, 0.5, 0.3761], ["N", 0.5, 0.8333, 0.3761], ["N", 0.5, 0.3333, 0.3761], ["N", 0.6667, 0.6667, 0.3761], ["N", 0.8333, 1.0, 0.3761], ["N", 0.6667, 0.1667, 0.3761], ["N", 0.8333, 0.5, 0.3761], ["N", 0.0, 0.8333, 0.3761], ["N", 1.0, 0.3333, 0.3761], ["H", 0.3333, 1.0, 0.3536], ["H", 0.1667, 0.1667, 0.3536], ["H", 0.3333, 0.5, 0.3536], ["H", 0.5, 0.8333, 0.3536], ["H", 0.6667, 0.6667, 0.3536], ["H", 0.6667, 0.1667, 0.3536], ["H", 0.8333, 0.5, 0.3536], ["H", 0.0, 0.8333, 0.3536], ["H", 1.0, 0.3333, 0.3536], ["Ga", 0.9963, 0.5003, 0.9984], ["Ga", 0.1648, 0.8322, 0.0022], ["Ga", 0.9966, 0.0008, 0.0012], ["Ga", 0.1626, 0.3287, 0.9974], ["Ga", 0.3321, 0.6627, 0.9997], ["Ga", 0.3327, 0.1693, 0.0019], ["Ga", 0.5002, 0.4979, 0.9992], ["Ga", 0.664, 0.8305, 0.0003], ["Ga", 0.4942, 0.9955, 0.9992], ["Ga", 0.6621, 0.3287, 0.0007], ["Ga", 0.8284, 0.664, 0.0025], ["Ga", 0.8313, 0.1675, 0.9989], ["N", 0.1654, 0.6635, 0.0138], ["N", 0.3315, 0.9999, 0.0146], ["N", 0.1637, 0.1662, 0.0147], ["N", 0.3304, 0.4948, 0.0126], ["N", 0.4972, 0.8307, 0.0139], ["N", 0.5003, 0.3346, 0.0152], ["N", 0.6623, 0.6638, 0.0151], ["N", 0.8285, 0.0002, 0.0142], ["N", 0.6621, 0.1611, 0.0134], ["N", 0.8294, 0.4959, 0.0145], ["N", 0.9975, 0.8336, 0.015], ["N", 0.9988, 0.3351, 0.0131], ["Ga", 0.1664, 0.6654, 0.0571], ["Ga", 0.3337, 0.0003, 0.0576], ["Ga", 0.1663, 0.1672, 0.0574], ["Ga", 0.3327, 0.4987, 0.0564], ["Ga", 0.4998, 0.8331, 0.057], ["Ga", 0.5006, 0.3342, 0.0577], ["Ga", 0.6656, 0.6661, 0.0577], ["Ga", 0.8325, 0.0003, 0.0572], ["Ga", 0.6663, 0.1655, 0.0569], ["Ga", 0.8332, 0.4991, 0.0574], ["Ga", 0.9999, 0.8339, 0.0579], ["Ga", 0.0003, 0.3338, 0.0564], ["N", 0.0, 0.5, 0.0715], ["N", 0.1667, 0.8333, 0.0715], ["N", 0.0, 0.0, 0.0715], ["N", 0.1667, 0.3333, 0.0715], ["N", 0.3333, 0.6667, 0.0715], ["N", 0.3333, 0.1667, 0.0715], ["N", 0.5, 0.5, 0.0715], ["N", 0.6667, 0.8333, 0.0715], ["N", 0.5, 0.0, 0.0715], ["N", 0.6667, 0.3333, 0.0715], ["N", 0.8333, 0.6667, 0.0715], ["N", 0.8333, 0.1667, 0.0715], ["Ga", 0.0, 0.5, 0.1147], ["Ga", 0.1667, 0.8333, 0.1147], ["Ga", 0.0, 0.0, 0.1147], ["Ga", 0.1667, 0.3333, 0.1147], ["Ga", 0.3333, 0.6667, 0.1147], ["Ga", 0.3333, 0.1667, 0.1147], ["Ga", 0.5, 0.5, 0.1147], ["Ga", 0.6667, 0.8333, 0.1147], ["Ga", 0.5, 0.0, 0.1147], ["Ga", 0.6667, 0.3333, 0.1147], ["Ga", 0.8333, 0.6667, 0.1147], ["Ga", 0.8333, 0.1667, 0.1147], ["N", 0.1667, 0.6667, 0.1289], ["N", 0.3333, 1.0, 0.1289], ["N", 0.1667, 0.1667, 0.1289], ["N", 0.3333, 0.5, 0.1289], ["N", 0.5, 0.8333, 0.1289], ["N", 0.5, 0.3333, 0.1289], ["N", 0.6667, 0.6667, 0.1289], ["N", 0.8333, 1.0, 0.1289], ["N", 0.6667, 0.1667, 0.1289], ["N", 0.8333, 0.5, 0.1289], ["N", 0.0, 0.8333, 0.1289], ["N", 1.0, 0.3333, 0.1289], ["Ga", 0.1667, 0.6667, 0.1721], ["Ga", 0.3333, 1.0, 0.1721], ["Ga", 0.1667, 0.1667, 0.1721], ["Ga", 0.3333, 0.5, 0.1721], ["Ga", 0.5, 0.8333, 0.1721], ["Ga", 0.5, 0.3333, 0.1721], ["Ga", 0.6667, 0.6667, 0.1721], ["Ga", 0.8333, 1.0, 0.1721], ["Ga", 0.6667, 0.1667, 0.1721], ["Ga", 0.8333, 0.5, 0.1721], ["Ga", 0.0, 0.8333, 0.1721], ["Ga", 1.0, 0.3333, 0.1721], ["N", 0.0, 0.5, 0.1862], ["N", 0.1667, 0.8333, 0.1862], ["N", 0.0, 0.0, 0.1862], ["N", 0.1667, 0.3333, 0.1862], ["N", 0.3333, 0.6667, 0.1862], ["N", 0.3333, 0.1667, 0.1862], ["N", 0.5, 0.5, 0.1862], ["N", 0.6667, 0.8333, 0.1862], ["N", 0.5, 0.0, 0.1862], ["N", 0.6667, 0.3333, 0.1862], ["N", 0.8333, 0.6667, 0.1862], ["N", 0.8333, 0.1667, 0.1862], ["Ga", 0.0, 0.5, 0.2295], ["Ga", 0.1667, 0.8333, 0.2295], ["Ga", 0.0, 0.0, 0.2295], ["Ga", 0.1667, 0.3333, 0.2295], ["Ga", 0.3333, 0.6667, 0.2295], ["Ga", 0.3333, 0.1667, 0.2295], ["Ga", 0.5, 0.5, 0.2295], ["Ga", 0.6667, 0.8333, 0.2295], ["Ga", 0.5, 0.0, 0.2295], ["Ga", 0.6667, 0.3333, 0.2295], ["Ga", 0.8333, 0.6667, 0.2295], ["Ga", 0.8333, 0.1667, 0.2295], ["N", 0.1667, 0.6667, 0.2436], ["N", 0.3333, 1.0, 0.2436], ["N", 0.1667, 0.1667, 0.2436], ["N", 0.3333, 0.5, 0.2436], ["N", 0.5, 0.8333, 0.2436], ["N", 0.5, 0.3333, 0.2436], ["N", 0.6667, 0.6667, 0.2436], ["N", 0.8333, 1.0, 0.2436], ["N", 0.6667, 0.1667, 0.2436], ["N", 0.8333, 0.5, 0.2436], ["N", 0.0, 0.8333, 0.2436], ["N", 1.0, 0.3333, 0.2436], ["H", 0.3333, 1.0, 0.2661], ["H", 0.1667, 0.1667, 0.2661], ["H", 0.3333, 0.5, 0.2661], ["H", 0.5, 0.8333, 0.2661], ["H", 0.6667, 0.6667, 0.2661], ["H", 0.6667, 0.1667, 0.2661], ["H", 0.8333, 0.5, 0.2661], ["H", 0.0, 0.8333, 0.2661], ["H", 1.0, 0.3333, 0.2661], ["Ti", 0.9867, 0.6937, 0.9417], ["Y", 0.9027, 0.0624, 0.7468], ["O", 0.0526, 0.9964, 0.7628], ["O", 0.1455, 0.8149, 0.7257], ["Ti", 0.9795, 0.1711, 0.9365], ["Y", 0.7241, 0.6854, 0.7517], ["O", 0.6645, 0.8046, 0.9602], ["O", 0.6552, 0.6477, 0.7059], ["O", 0.1571, 0.8218, 0.961], ["Ti", 0.3061, 0.3158, 0.6792], ["O", 0.6133, 0.1891, 0.7627], ["Y", 0.8236, 0.3559, 0.9259], ["O", 0.9882, 0.491, 0.7583], ["O", 0.4089, 0.8598, 0.7688], ["O", 0.9618, 0.9737, 0.6606], ["O", 0.8698, 0.8799, 0.7191], ["O", 0.1266, 0.1381, 0.9037], ["O", 0.9758, 0.5235, 0.958], ["Y", 0.5338, 0.8412, 0.8644], ["O", 0.2394, 0.1221, 0.8475], ["Ti", 0.9578, 0.5977, 0.797], ["O", 0.4586, 0.9825, 0.8551], ["O", 0.1748, 0.561, 0.8782], ["O", 0.0494, 0.4914, 0.8143], ["O", 0.2787, 0.0193, 0.78], ["O", 0.6298, 0.3915, 0.7336], ["O", 0.517, 0.6869, 0.7591], ["O", 0.1614, 0.3287, 0.6603], ["O", 0.9649, 0.9736, 0.8273], ["Ti", 0.208, 0.58, 0.8396], ["O", 0.6674, 0.8179, 0.6618], ["O", 0.3199, 0.471, 0.7122], ["O", 0.9176, 0.7126, 0.7735], ["O", 0.7833, 0.2827, 0.7096], ["Ti", 0.3671, 0.883, 0.6812], ["O", 0.7864, 0.4231, 0.7884], ["O", 0.9821, 0.8424, 0.9229], ["O", 0.346, 0.1913, 0.962], ["O", 0.4139, 0.1899, 0.9095], ["Y", 0.4791, 0.6681, 0.6912], ["O", 0.8473, 0.585, 0.8311], ["O", 0.1842, 0.8251, 0.6645], ["Ti", 0.826, 0.8307, 0.681], ["O", 0.0302, 0.1958, 0.8576], ["O", 0.2392, 0.8379, 0.908], ["Ti", 0.5109, 0.6402, 0.9309], ["O", 0.4063, 0.508, 0.9062], ["O", 0.7252, 0.2208, 0.886], ["O", 0.5767, 0.233, 0.8186], ["O", 0.2652, 0.4465, 0.837], ["Y", 0.6903, 0.4885, 0.688], ["Ti", 0.7671, 0.3519, 0.747], ["Ti", 0.0272, 0.3748, 0.7824], ["O", 0.2929, 0.2333, 0.7162], ["O", 0.8383, 0.676, 0.9619], ["Ti", 0.1011, 0.8626, 0.7607], ["O", 0.1326, 0.2983, 0.9573], ["O", 0.7621, 0.8795, 0.7804], ["O", 0.3875, 0.716, 0.8255], ["O", 0.3598, 0.7203, 0.6585], ["Y", 0.2334, 0.6737, 0.7462], ["O", 0.6076, 0.5297, 0.7921], ["O", 0.2252, 0.4861, 0.7683], ["Ti", 0.855, 0.1848, 0.8658], ["O", 0.4745, 0.4737, 0.6626], ["O", 0.3462, 0.6641, 0.9581], ["Y", 0.1744, 0.1343, 0.8002], ["O", 0.8452, 0.1919, 0.9579], ["O", 0.7518, 0.0006, 0.8562], ["O", 0.6324, 0.9924, 0.8035], ["O", 0.883, 0.5883, 0.7133], ["O", 0.0668, 0.2303, 0.7805], ["O", 0.8463, 0.2326, 0.7697], ["Ti", 0.582, 0.8792, 0.7647], ["Ti", 0.6651, 0.4413, 0.8165], ["O", 0.9776, 0.2897, 0.9055], ["Y", 0.2095, 0.0302, 0.9308], ["Ti", 0.8254, 0.859, 0.9353], ["Ti", 0.3598, 0.8127, 0.9361], ["O", 0.8351, 0.2477, 0.8299], ["O", 0.5256, 0.9961, 0.6571], ["Ti", 0.7002, 0.182, 0.8002], ["O", 0.8104, 0.1788, 0.661], ["O", 0.6341, 0.2975, 0.6596], ["Ti", 0.0348, 0.6588, 0.6904], ["O", 0.6659, 0.7469, 0.8394], ["O", 0.3963, 0.7982, 0.711], ["Y", 0.4173, 0.5398, 0.7981], ["O", 0.5102, 0.493, 0.9576], ["O", 0.1702, 0.7419, 0.8422], ["O", 0.4788, 0.7912, 0.9114], ["O", 0.3395, 0.3151, 0.7722], ["Y", 0.4261, 0.1782, 0.7441], ["O", 0.5882, 0.4271, 0.8531], ["O", 0.4745, 0.077, 0.7032], ["Y", 0.199, 0.3691, 0.8855], ["Ti", 0.1061, 0.7439, 0.8789], ["Y", 0.3481, 0.9021, 0.8117], ["Ti", 0.6434, 0.162, 0.6813], ["Y", 0.9973, 0.3509, 0.6866], ["O", 0.9462, 0.6023, 0.9014], ["Ti", 0.0744, 0.0481, 0.8648], ["O", 0.8453, 0.6828, 0.6616], ["O", 0.6611, 0.4241, 0.9103], ["O", 0.6768, 0.9724, 0.7339], ["Y", 0.5264, 0.1996, 0.8687], ["O", 0.4549, 0.9601, 0.9588], ["O", 0.1198, 0.5708, 0.7047], ["Ti", 0.5159, 0.3318, 0.9373], ["O", 0.0376, 0.8569, 0.8706], ["O", 0.1455, 0.742, 0.7854], ["O", 0.3161, 0.1862, 0.6585], ["O", 0.9706, 0.5142, 0.6599], ["Ti", 0.2319, 0.3409, 0.7411], ["O", 0.6425, 0.3064, 0.9598], ["O", 0.0555, 0.2591, 0.7234], ["O", 0.9812, 0.0123, 0.9607], ["Ti", 0.7796, 0.9077, 0.8216], ["O", 0.6818, 0.7067, 0.9101], ["O", 0.8422, 1.0, 0.9144], ["Y", 0.7513, 0.6046, 0.8776]]}, "structure_after_r2scan": {"lattice_angstrom": [[9.567, 5.524, 0.0], [-9.567, 5.524, 0.0], [0.0, 0.0, 45.271]], "sites_fractional": [["Ga", 0.9976, 0.5038, 0.6198], ["Ga", 0.1688, 0.8331, 0.6223], ["Ga", 0.9986, 0.0001, 0.6209], ["Ga", 0.1655, 0.3333, 0.6189], ["Ga", 0.3361, 0.6735, 0.6197], ["Ga", 0.3315, 0.1671, 0.6185], ["Ga", 0.4986, 0.4987, 0.6203], ["Ga", 0.6679, 0.8356, 0.621], ["Ga", 0.5046, 0.9998, 0.6166], ["Ga", 0.6631, 0.33, 0.6182], ["Ga", 0.8371, 0.6708, 0.6207], ["Ga", 0.8304, 0.166, 0.6207], ["N", 0.1665, 0.6682, 0.6059], ["N", 0.3336, 0.9994, 0.6065], ["N", 0.163, 0.1655, 0.6052], ["N", 0.3338, 0.5029, 0.6064], ["N", 0.5046, 0.834, 0.6041], ["N", 0.4988, 0.3342, 0.605], ["N", 0.667, 0.6664, 0.6069], ["N", 0.8328, 0.0016, 0.606], ["N", 0.6682, 0.1685, 0.6042], ["N", 0.8294, 0.5007, 0.6059], ["N", 0.0046, 0.835, 0.6066], ["N", 0.9984, 0.3353, 0.6065], ["Ga", 0.1668, 0.6673, 0.5628], ["Ga", 0.3325, 0.9993, 0.5627], ["Ga", 0.1653, 0.166, 0.5624], ["Ga", 0.3337, 0.5008, 0.5628], ["Ga", 0.5012, 0.8329, 0.5618], ["Ga", 0.5, 0.3339, 0.5622], ["Ga", 0.6668, 0.6668, 0.5632], ["Ga", 0.8331, 0.0002, 0.563], ["Ga", 0.6676, 0.1671, 0.5617], ["Ga", 0.8329, 0.5006, 0.5626], ["Ga", 0.0011, 0.8338, 0.5632], ["Ga", 0.9994, 0.3335, 0.5629], ["N", 0.0, 0.5, 0.5483], ["N", 0.1667, 0.8333, 0.5483], ["N", 0.0, 0.0, 0.5483], ["N", 0.1667, 0.3333, 0.5483], ["N", 0.3333, 0.6667, 0.5483], ["N", 0.3333, 0.1667, 0.5483], ["N", 0.5, 0.5, 0.5483], ["N", 0.6667, 0.8333, 0.5483], ["N", 0.5, 0.0, 0.5483], ["N", 0.6667, 0.3333, 0.5483], ["N", 0.8333, 0.6667, 0.5483], ["N", 0.8333, 0.1667, 0.5483], ["Ga", 0.0, 0.5, 0.505], ["Ga", 0.1667, 0.8333, 0.505], ["Ga", 0.0, 0.0, 0.505], ["Ga", 0.1667, 0.3333, 0.505], ["Ga", 0.3333, 0.6667, 0.505], ["Ga", 0.3333, 0.1667, 0.505], ["Ga", 0.5, 0.5, 0.505], ["Ga", 0.6667, 0.8333, 0.505], ["Ga", 0.5, 0.0, 0.505], ["Ga", 0.6667, 0.3333, 0.505], ["Ga", 0.8333, 0.6667, 0.505], ["Ga", 0.8333, 0.1667, 0.505], ["N", 0.1667, 0.6667, 0.4909], ["N", 0.3333, 1.0, 0.4909], ["N", 0.1667, 0.1667, 0.4909], ["N", 0.3333, 0.5, 0.4909], ["N", 0.5, 0.8333, 0.4909], ["N", 0.5, 0.3333, 0.4909], ["N", 0.6667, 0.6667, 0.4909], ["N", 0.8333, 1.0, 0.4909], ["N", 0.6667, 0.1667, 0.4909], ["N", 0.8333, 0.5, 0.4909], ["N", 0.0, 0.8333, 0.4909], ["N", 1.0, 0.3333, 0.4909], ["Ga", 0.1667, 0.6667, 0.4477], ["Ga", 0.3333, 1.0, 0.4477], ["Ga", 0.1667, 0.1667, 0.4477], ["Ga", 0.3333, 0.5, 0.4477], ["Ga", 0.5, 0.8333, 0.4477], ["Ga", 0.5, 0.3333, 0.4477], ["Ga", 0.6667, 0.6667, 0.4477], ["Ga", 0.8333, 1.0, 0.4477], ["Ga", 0.6667, 0.1667, 0.4477], ["Ga", 0.8333, 0.5, 0.4477], ["Ga", 0.0, 0.8333, 0.4477], ["Ga", 1.0, 0.3333, 0.4477], ["N", 0.0, 0.5, 0.4335], ["N", 0.1667, 0.8333, 0.4335], ["N", 0.0, 0.0, 0.4335], ["N", 0.1667, 0.3333, 0.4335], ["N", 0.3333, 0.6667, 0.4335], ["N", 0.3333, 0.1667, 0.4335], ["N", 0.5, 0.5, 0.4335], ["N", 0.6667, 0.8333, 0.4335], ["N", 0.5, 0.0, 0.4335], ["N", 0.6667, 0.3333, 0.4335], ["N", 0.8333, 0.6667, 0.4335], ["N", 0.8333, 0.1667, 0.4335], ["Ga", 0.0, 0.5, 0.3903], ["Ga", 0.1667, 0.8333, 0.3903], ["Ga", 0.0, 0.0, 0.3903], ["Ga", 0.1667, 0.3333, 0.3903], ["Ga", 0.3333, 0.6667, 0.3903], ["Ga", 0.3333, 0.1667, 0.3903], ["Ga", 0.5, 0.5, 0.3903], ["Ga", 0.6667, 0.8333, 0.3903], ["Ga", 0.5, 0.0, 0.3903], ["Ga", 0.6667, 0.3333, 0.3903], ["Ga", 0.8333, 0.6667, 0.3903], ["Ga", 0.8333, 0.1667, 0.3903], ["N", 0.1667, 0.6667, 0.3761], ["N", 0.3333, 1.0, 0.3761], ["N", 0.1667, 0.1667, 0.3761], ["N", 0.3333, 0.5, 0.3761], ["N", 0.5, 0.8333, 0.3761], ["N", 0.5, 0.3333, 0.3761], ["N", 0.6667, 0.6667, 0.3761], ["N", 0.8333, 1.0, 0.3761], ["N", 0.6667, 0.1667, 0.3761], ["N", 0.8333, 0.5, 0.3761], ["N", 0.0, 0.8333, 0.3761], ["N", 1.0, 0.3333, 0.3761], ["H", 0.3333, 1.0, 0.3536], ["H", 0.1667, 0.1667, 0.3536], ["H", 0.3333, 0.5, 0.3536], ["H", 0.5, 0.8333, 0.3536], ["H", 0.6667, 0.6667, 0.3536], ["H", 0.6667, 0.1667, 0.3536], ["H", 0.8333, 0.5, 0.3536], ["H", 0.0, 0.8333, 0.3536], ["H", 1.0, 0.3333, 0.3536], ["Ga", 0.9989, 0.5019, 0.9977], ["Ga", 0.166, 0.8347, 0.0024], ["Ga", 0.9997, 0.001, 0.0006], ["Ga", 0.1653, 0.3297, 0.9977], ["Ga", 0.3372, 0.6637, 0.9996], ["Ga", 0.3358, 0.1697, 0.0009], ["Ga", 0.5039, 0.4976, 0.9994], ["Ga", 0.6675, 0.8314, 1.0], ["Ga", 0.4988, 0.9971, 0.9997], ["Ga", 0.6661, 0.3293, 0.0008], ["Ga", 0.8314, 0.6656, 0.0025], ["Ga", 0.8352, 0.1689, 0.9979], ["N", 0.169, 0.6654, 0.013], ["N", 0.3347, 0.001, 0.0144], ["N", 0.1669, 0.1666, 0.0142], ["N", 0.3339, 0.4954, 0.0126], ["N", 0.5007, 0.8315, 0.0141], ["N", 0.5032, 0.334, 0.015], ["N", 0.6648, 0.6646, 0.015], ["N", 0.8323, 0.0019, 0.0136], ["N", 0.6671, 0.1626, 0.0135], ["N", 0.8328, 0.4975, 0.0142], ["N", 0.9987, 0.8346, 0.0155], ["N", 0.0014, 0.3367, 0.0127], ["Ga", 0.1668, 0.6655, 0.0568], ["Ga", 0.3341, 0.0007, 0.0574], ["Ga", 0.1666, 0.167, 0.0571], ["Ga", 0.3331, 0.4987, 0.0565], ["Ga", 0.5002, 0.8332, 0.0571], ["Ga", 0.5007, 0.334, 0.0576], ["Ga", 0.6659, 0.6663, 0.0576], ["Ga", 0.833, 0.0006, 0.0568], ["Ga", 0.6671, 0.1658, 0.0569], ["Ga", 0.8336, 0.4993, 0.0573], ["Ga", 0.9997, 0.8342, 0.058], ["Ga", 0.0003, 0.334, 0.0562], ["N", 0.0, 0.5, 0.0715], ["N", 0.1667, 0.8333, 0.0715], ["N", 0.0, 0.0, 0.0715], ["N", 0.1667, 0.3333, 0.0715], ["N", 0.3333, 0.6667, 0.0715], ["N", 0.3333, 0.1667, 0.0715], ["N", 0.5, 0.5, 0.0715], ["N", 0.6667, 0.8333, 0.0715], ["N", 0.5, 0.0, 0.0715], ["N", 0.6667, 0.3333, 0.0715], ["N", 0.8333, 0.6667, 0.0715], ["N", 0.8333, 0.1667, 0.0715], ["Ga", 0.0, 0.5, 0.1147], ["Ga", 0.1667, 0.8333, 0.1147], ["Ga", 0.0, 0.0, 0.1147], ["Ga", 0.1667, 0.3333, 0.1147], ["Ga", 0.3333, 0.6667, 0.1147], ["Ga", 0.3333, 0.1667, 0.1147], ["Ga", 0.5, 0.5, 0.1147], ["Ga", 0.6667, 0.8333, 0.1147], ["Ga", 0.5, 0.0, 0.1147], ["Ga", 0.6667, 0.3333, 0.1147], ["Ga", 0.8333, 0.6667, 0.1147], ["Ga", 0.8333, 0.1667, 0.1147], ["N", 0.1667, 0.6667, 0.1289], ["N", 0.3333, 1.0, 0.1289], ["N", 0.1667, 0.1667, 0.1289], ["N", 0.3333, 0.5, 0.1289], ["N", 0.5, 0.8333, 0.1289], ["N", 0.5, 0.3333, 0.1289], ["N", 0.6667, 0.6667, 0.1289], ["N", 0.8333, 1.0, 0.1289], ["N", 0.6667, 0.1667, 0.1289], ["N", 0.8333, 0.5, 0.1289], ["N", 0.0, 0.8333, 0.1289], ["N", 1.0, 0.3333, 0.1289], ["Ga", 0.1667, 0.6667, 0.1721], ["Ga", 0.3333, 1.0, 0.1721], ["Ga", 0.1667, 0.1667, 0.1721], ["Ga", 0.3333, 0.5, 0.1721], ["Ga", 0.5, 0.8333, 0.1721], ["Ga", 0.5, 0.3333, 0.1721], ["Ga", 0.6667, 0.6667, 0.1721], ["Ga", 0.8333, 1.0, 0.1721], ["Ga", 0.6667, 0.1667, 0.1721], ["Ga", 0.8333, 0.5, 0.1721], ["Ga", 0.0, 0.8333, 0.1721], ["Ga", 1.0, 0.3333, 0.1721], ["N", 0.0, 0.5, 0.1862], ["N", 0.1667, 0.8333, 0.1862], ["N", 0.0, 0.0, 0.1862], ["N", 0.1667, 0.3333, 0.1862], ["N", 0.3333, 0.6667, 0.1862], ["N", 0.3333, 0.1667, 0.1862], ["N", 0.5, 0.5, 0.1862], ["N", 0.6667, 0.8333, 0.1862], ["N", 0.5, 0.0, 0.1862], ["N", 0.6667, 0.3333, 0.1862], ["N", 0.8333, 0.6667, 0.1862], ["N", 0.8333, 0.1667, 0.1862], ["Ga", 0.0, 0.5, 0.2295], ["Ga", 0.1667, 0.8333, 0.2295], ["Ga", 0.0, 0.0, 0.2295], ["Ga", 0.1667, 0.3333, 0.2295], ["Ga", 0.3333, 0.6667, 0.2295], ["Ga", 0.3333, 0.1667, 0.2295], ["Ga", 0.5, 0.5, 0.2295], ["Ga", 0.6667, 0.8333, 0.2295], ["Ga", 0.5, 0.0, 0.2295], ["Ga", 0.6667, 0.3333, 0.2295], ["Ga", 0.8333, 0.6667, 0.2295], ["Ga", 0.8333, 0.1667, 0.2295], ["N", 0.1667, 0.6667, 0.2436], ["N", 0.3333, 1.0, 0.2436], ["N", 0.1667, 0.1667, 0.2436], ["N", 0.3333, 0.5, 0.2436], ["N", 0.5, 0.8333, 0.2436], ["N", 0.5, 0.3333, 0.2436], ["N", 0.6667, 0.6667, 0.2436], ["N", 0.8333, 1.0, 0.2436], ["N", 0.6667, 0.1667, 0.2436], ["N", 0.8333, 0.5, 0.2436], ["N", 0.0, 0.8333, 0.2436], ["N", 1.0, 0.3333, 0.2436], ["H", 0.3333, 1.0, 0.2661], ["H", 0.1667, 0.1667, 0.2661], ["H", 0.3333, 0.5, 0.2661], ["H", 0.5, 0.8333, 0.2661], ["H", 0.6667, 0.6667, 0.2661], ["H", 0.6667, 0.1667, 0.2661], ["H", 0.8333, 0.5, 0.2661], ["H", 0.0, 0.8333, 0.2661], ["H", 1.0, 0.3333, 0.2661], ["Ti", 0.9911, 0.697, 0.9417], ["Y", 0.9154, 0.0651, 0.7494], ["O", 0.0732, 0.0083, 0.7635], ["O", 0.1505, 0.8108, 0.725], ["Ti", 0.994, 0.1748, 0.9355], ["Y", 0.7316, 0.6801, 0.752], ["O", 0.6716, 0.8073, 0.9599], ["O", 0.6671, 0.6572, 0.7055], ["O", 0.1451, 0.8338, 0.962], ["Ti", 0.3148, 0.3206, 0.6787], ["O", 0.6366, 0.2145, 0.7605], ["Y", 0.8355, 0.3512, 0.9249], ["O", 0.0071, 0.5082, 0.7606], ["O", 0.4169, 0.8477, 0.7692], ["O", 0.9685, 0.9745, 0.6606], ["O", 0.8806, 0.8848, 0.7199], ["O", 0.1517, 0.1551, 0.9047], ["O", 0.9801, 0.525, 0.9569], ["Y", 0.5701, 0.8628, 0.864], ["O", 0.2912, 0.1682, 0.8472], ["Ti", 0.9795, 0.6096, 0.7967], ["O", 0.484, 0.9938, 0.856], ["O", 0.2016, 0.5851, 0.8789], ["O", 0.0805, 0.5204, 0.8146], ["O", 0.3053, 0.035, 0.7792], ["O", 0.6497, 0.423, 0.7358], ["O", 0.5352, 0.6886, 0.7605], ["O", 0.1669, 0.3323, 0.6602], ["O", 0.0174, 0.9709, 0.8311], ["Ti", 0.2379, 0.6028, 0.84], ["O", 0.6752, 0.8232, 0.6619], ["O", 0.3262, 0.4817, 0.7121], ["O", 0.9348, 0.7246, 0.7726], ["O", 0.7888, 0.2943, 0.7088], ["Ti", 0.3721, 0.8849, 0.6814], ["O", 0.8035, 0.437, 0.7881], ["O", 0.975, 0.8324, 0.9191], ["O", 0.3553, 0.1896, 0.961], ["O", 0.4323, 0.1808, 0.9099], ["Y", 0.4891, 0.6761, 0.6915], ["O", 0.8703, 0.5978, 0.8311], ["O", 0.1893, 0.8253, 0.6643], ["Ti", 0.833, 0.8342, 0.6819], ["O", 0.0578, 0.2056, 0.8564], ["O", 0.2619, 0.825, 0.9136], ["Ti", 0.5261, 0.6338, 0.9318], ["O", 0.4185, 0.5035, 0.9067], ["O", 0.7571, 0.2334, 0.88], ["O", 0.6025, 0.2511, 0.819], ["O", 0.2804, 0.4597, 0.8375], ["Y", 0.6953, 0.492, 0.6886], ["Ti", 0.8009, 0.3881, 0.7454], ["Ti", 0.0285, 0.3667, 0.7872], ["O", 0.3161, 0.2506, 0.7155], ["O", 0.8441, 0.6795, 0.962], ["Ti", 0.1167, 0.8708, 0.7602], ["O", 0.1403, 0.3013, 0.9575], ["O", 0.7776, 0.8875, 0.7861], ["O", 0.4223, 0.731, 0.8265], ["O", 0.3663, 0.7232, 0.6586], ["Y", 0.24, 0.6718, 0.7471], ["O", 0.6234, 0.5418, 0.7939], ["O", 0.2318, 0.4832, 0.7691], ["Ti", 0.8865, 0.2006, 0.8598], ["O", 0.4816, 0.4793, 0.6625], ["O", 0.3665, 0.6655, 0.9582], ["Y", 0.2007, 0.1453, 0.8007], ["O", 0.855, 0.1929, 0.9567], ["O", 0.7846, 0.0145, 0.8486], ["O", 0.6231, 0.0148, 0.8008], ["O", 0.8906, 0.5754, 0.7145], ["O", 0.0698, 0.2275, 0.785], ["O", 0.8661, 0.2511, 0.7658], ["Ti", 0.5949, 0.8799, 0.7681], ["Ti", 0.6881, 0.4578, 0.8178], ["O", 0.9959, 0.296, 0.9047], ["Y", 0.2227, 0.0226, 0.9287], ["Ti", 0.8341, 0.8639, 0.9347], ["Ti", 0.4, 0.8191, 0.9362], ["O", 0.8823, 0.2673, 0.8222], ["O", 0.5286, 0.001, 0.6572], ["Ti", 0.7124, 0.2008, 0.7964], ["O", 0.8156, 0.1808, 0.661], ["O", 0.6402, 0.3043, 0.6594], ["Ti", 0.0455, 0.6572, 0.6913], ["O", 0.7187, 0.7527, 0.8472], ["O", 0.4042, 0.8032, 0.7111], ["Y", 0.4251, 0.5374, 0.7978], ["O", 0.5231, 0.4902, 0.9582], ["O", 0.2021, 0.7628, 0.8428], ["O", 0.5103, 0.7971, 0.91], ["O", 0.3521, 0.3239, 0.7718], ["Y", 0.4461, 0.1975, 0.7448], ["O", 0.6076, 0.4382, 0.8537], ["O", 0.4851, 0.0869, 0.7036], ["Y", 0.2153, 0.3836, 0.8859], ["Ti", 0.1476, 0.7507, 0.8812], ["Y", 0.3764, 0.9191, 0.8113], ["Ti", 0.6491, 0.1686, 0.6816], ["Y", 0.0019, 0.3476, 0.687], ["O", 0.9733, 0.6167, 0.8989], ["Ti", 0.1303, 0.0739, 0.8663], ["O", 0.8497, 0.6829, 0.6623], ["O", 0.6754, 0.4157, 0.9097], ["O", 0.6893, 0.9724, 0.7374], ["Y", 0.546, 0.2125, 0.8686], ["O", 0.4748, 0.9684, 0.9593], ["O", 0.1275, 0.5677, 0.7052], ["Ti", 0.5253, 0.3245, 0.9376], ["O", 0.1493, 0.9224, 0.8787], ["O", 0.1643, 0.7612, 0.7856], ["O", 0.3215, 0.1894, 0.6581], ["O", 0.9815, 0.5148, 0.6601], ["Ti", 0.2435, 0.3519, 0.7406], ["O", 0.6537, 0.305, 0.9599], ["O", 0.0675, 0.2568, 0.7238], ["O", 0.9876, 0.0111, 0.9597], ["Ti", 0.8304, 0.8997, 0.8256], ["O", 0.6929, 0.7002, 0.9118], ["O", 0.852, 0.0038, 0.9129], ["Y", 0.7705, 0.6084, 0.8794]]}, "definitions": "The barrier for holes is the channel's valence edge less the insulator's, and that for electrons is the insulator's conduction edge less the channel's. By our own rule, the glass's valence edge passes over one filled level for every 20 anions, which in oxides usually puts it 0.2 to 0.7 eV under the highest, and with nitrogen can put it further. Its conduction edge passes over up to as many empty levels that are spread over fewer than ten atoms.", "run_times": ["r²SCAN and HSE06 on the channel's crystal (4 atoms): 11 s on 16 vCPUs (Intel Xeon).", "melt, quench and vibrations of the glass with PET-MAD, 6 runs (98 atoms): 1,936 to 2,183 s each on 4 vCPUs (AMD EPYC).", "r²SCAN relaxation of the glass in the DFT code, 6 runs (98 atoms): 217 to 572 s each on 16 vCPUs (AMD EPYC, Intel Xeon).", "levels of the glass in the DFT code, once with HSE06 and twice with dielectric-dependent PBE0, 6 runs (98 atoms): 278 to 451 s each on 16 vCPUs (AMD EPYC).", "melt and quench of the insulator on the channel with PET-MAD, 10 runs (289 atoms): 900 to 3,690 s each on 16 vCPUs (AMD EPYC, Intel Xeon).", "r²SCAN relaxation of the stack in the DFT code, 10 runs (379 atoms): 328 to 873 s each on 16 vCPUs (AMD EPYC, Intel Xeon)."]}